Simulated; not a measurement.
{"formula": "Y4CoAg", "space_group": "C2/c", "property": "magnetic ground state among collinear orders", "method": {"name": "r²SCAN", "program": "dft", "known_error": "On metals of V to Ni other than oxides and halides in our tests, it told rightly whether a magnet has a net moment or is an antiferromagnet in 82 of 96, made strong magnets' net moments 14% too large on average, and gave moments to 13 of 22 that have no magnetic order. Its competing phases and elements may have used any of our builds. Put on one zero, their energies agreed within 0.13 meV per atom in nine of ten, but about one magnetic run in fifty ended in another state."}, "notes": ["The moments are spins alone, and a site's is that within a sphere whose radius is about 0.4 of its atom's shortest bond.", "A label such as Y1 counts that element's sites, in the structure's order.", "r²SCAN puts the magnetic metals Cr, Fe and Co too low in energy beside many of their compounds, so one that has been made can seem unstable, most of all where that element is among its competing phases.", "Plain r²SCAN's moments in the antiferromagnetic metals that we tested were about right where the measured ones are large, but 1 to 2 μB too high where those are about 2 μB or less. Plain r²SCAN also gives moments, small or large, to many metals that have no magnetic order."], "caution": "Some of these results are doubtful; see the notes after them.", "structure": {"cell": {"a": 8.448, "b": 12.363, "c": 6.206, "beta": 104.81}, "sites": [["Y", "8f", 0.1001, 0.1708, 0.0354], ["Y", "8f", 0.21, 0.4207, 0.4147], ["Co", "4e", 0, 0.0027, 0.25], ["Ag", "4e", 0, 0.6287, 0.25]], "relaxed_in": "r²SCAN", "starting_structure": "a calculated one from the Alexandria database"}, "values": {"magnetic_order": "antiferromagnetic", "kind_of_order_is_decided_in_this_method": true, "net_moment_μB_per_formula_unit": 0.0, "site_moments_μB": {"Y1": [0.12, -0.12], "Y2": [0.18, -0.18], "Co": [1.08, -1.08]}, "list_of_orders": [{"order": "the ground state's order (spins opposed in none of the Co–Co pairs at 3.10 Å and all at 7.47 Å)", "energy_meV_per_magnetic_atom": -32}, {"order": "spins opposed in none of the Co–Co pairs at 3.10 Å and half at 7.47 Å", "energy_meV_per_magnetic_atom": -25}, {"order": "parallel spins on Co", "energy_meV_per_magnetic_atom": 0}, {"order": "spins opposed in half of the Co–Co pairs at 3.10 Å and all at 7.47 Å (0.8 μB on Co)", "energy_meV_per_magnetic_atom": 27}, {"order": "spins opposed in all of the Co–Co pairs at 3.10 Å and none at 7.47 Å (0.8 μB on Co)", "energy_meV_per_magnetic_atom": 42}]}, "ground_state": {"method": "r²SCAN", "program": "dft", "energy_above_hull_meV_per_atom": 32}, "notes_on_the_results": {"notes": ["By their coarse meshes of k-points, the list's energies can be several meV off.", "Another structure of this formula, one from Alexandria in space group F-43m, lies 11 meV per atom below the crystal.", "Spins are parallel out to 6.21 Å, and opposed in all of the Co–Co pairs at 7.49 Å and in all at 7.63 Å. The spins form alternating (010) layers, 6.2 Å apart.", "This is the lowest state found from ten collinear starts. The list's distances and energies, per Co, are from rougher runs with fewer k-points, on the structure relaxed from parallel spins. With the two compared states relaxed and with the full k-points, this state lies 34 meV per Co below the state whose large Co spins are parallel. The list leaves out further states, from +35 up."]}}